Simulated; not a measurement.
{"formula": "TeO2", "space_group": "P4_12_12", "property": "a dopant's or impurity's charge states, levels and formation energy", "of": {"defect": "interstitial Mn"}, "series": ["Guests between the atoms in TeO2 (P4_12_12)", "Mn between the atoms in different crystals"], "results": {"r²SCAN": {"method": {"name": "r²SCAN supercell at one k-point, searched from several starting structures in PBEsol, corrected for its size, and set against HSE06's band edges", "program": "VASP 6.6.1 for the supercells and the alignment of the band edges, and our DFT code for the host's permittivities, gap in HSE06 and competing phases, with our own scripts for the search, the relaxations and the size correction", "known_error": "As it's run here, against 10 measured levels of interstitials (all in Si or Ge), this method was 0.08 eV off on average, or 7% of the gap (18% at worst), where guessing mid-gap is 27% off. Any that it didn't find in the gap (2) count as at its edge. That passed our mark. The tests of the method as it's run here weren't blind: the calculation, and our rules for which values count, were refined after results on those cases had been seen, though nothing was fitted to them. Formation energies were checked only for 8 interstitial 3d metals in Si, and were 0.43 eV (16%) from measured ones on average, and mostly too low.", "formation_energies": "They are VASP's, and aren't shifted to our DFT code's, since no repeat in that code gave one. Only one of the host's elements is set by our DFT code's formation energy of the host. VASP's PAW files here are lighter, and on 247 binary compounds such files' formation energies differed from our DFT code's by 2% on average, but by up to 0.6 eV an ion in oxides."}, "values": {"stable_charges": null, "transition_levels": null, "formation_energy_with_fermi_level_at_valence_band_top_eV": null, "formation_energy_with_fermi_level_in_mid_gap_eV": null}}, "HSE06": {"method": {"name": "HSE06 supercell at one k-point, with the atoms relaxed from where r²SCAN left them after a search in PBEsol, and also from where the other hybrid did, and corrected for its size", "program": "Our DFT code, after the semilocal runs in VASP 6.6.1, with our own scripts for the search, the relaxations and the size correction", "known_error": "As it's run here, against 9 measured levels of interstitials (all in Si or Ge), this method was 0.13 eV off on average, or 12% of the gap (28% at worst), where guessing mid-gap is 26% off. Any that it didn't find in the gap (2) count as at its edge. That missed our pass mark, since it lacked over a fifth of the levels. It gave no value for 1 more. The tests of the method as it's run here weren't blind: the calculation, and our rules for which values count, were refined after results on those cases had been seen, though nothing was fitted to them."}, "values": {"stable_charges": null, "transition_levels": null}}, "DD-RSH-CAM": {"method": {"name": "DD-RSH-CAM supercell at one k-point, with the atoms relaxed from where r²SCAN left them after a search in PBEsol, and corrected for its size", "program": "Our DFT code, after the semilocal runs in VASP 6.6.1, with our own scripts for the search, the relaxations and the size correction", "known_error": "As it's run here, against 9 measured levels of interstitials (all in Si or Ge), this method was 0.23 eV off on average, or 20% of the gap (54% at worst), and mostly too high, where guessing mid-gap is 26% off. Any that it didn't find in the gap (2) count as at its edge. That missed our pass mark, since it lacked over a fifth of the levels. It gave no value for 1 more. The tests of the method as it's run here weren't blind: the calculation, and our rules for which values count, were refined after results on those cases had been seen, though nothing was fitted to them."}, "values": {"stable_charges": null, "transition_levels": null}}}, "explaining_quantities": {"about": "These are for the first supercell, and the charges that came out stable, except those whose energy is only an estimate. Each functional relaxes from the last one's structure, and stops once it's predicted to gain under 8 meV more (16 in r²SCAN, after its first step), so distances may be a few hundredths of an Å off its own minimum, or still the last one's. One k-point can split bonds that should be equal, by as much as 6% for a soft centre in a narrow gap, and so a splitting of that size doesn't show a real distortion. A guest's move off its site may be false too. Orbitals are Kohn–Sham ones at the supercell's one k-point, which misses the band edges, and count from that functional's own valence-band top with no correction for the cell's charge, so they aren't transition levels. The nearest atoms needn't all be bonded.", "host_band_edges_on_r²SCAN's_structure_with_the_mean_potentials_aligned": {"r²SCAN": {"valence_band_top_eV": 0.0, "conduction_band_bottom_eV": 3.41}, "HSE06": {"valence_band_top_eV": -0.56, "conduction_band_bottom_eV": 3.61}}, "r²SCAN": {"moments_and_shares": "within VASP's atomic spheres", "by_charge": {"+4": {"is_settled": false, "nearest_atoms_Å": {"O": [1.77, 1.81, 1.88, 2.0, 2.02]}, "largest_move_of_a_host_atom_Å": 0.64, "the_cell's_moment_μB": 3, "moment_on_the_guest_μB": 2.81, "highest_filled_orbital": {"eV": -0.05, "percent_on_the_guest": 1}, "lowest_empty_orbital": {"eV": 1.53, "percent_on_the_guest": 57}}, "+3": {"is_settled": false, "nearest_atoms_Å": {"O": [1.87, 1.91, 1.99, 2.03, 2.23]}, "largest_move_of_a_host_atom_Å": 0.43, "the_cell's_moment_μB": 4, "moment_on_the_guest_μB": 3.65, "highest_filled_orbital": {"eV": 0.02, "percent_on_the_guest": 26}, "lowest_empty_orbital": {"eV": 1.69, "percent_on_the_guest": 59}}, "+2": {"is_settled": false, "nearest_atoms_Å": {"O": [2.03, 2.07, 2.13, 2.13, 2.4]}, "largest_move_of_a_host_atom_Å": 0.38, "the_cell's_moment_μB": 5, "moment_on_the_guest_μB": 4.39, "highest_filled_orbital": {"eV": 0.78, "percent_on_the_guest": 64}, "lowest_empty_orbital": {"eV": 3.4}}, "-1": {"is_settled": false, "nearest_atoms_Å": {"O": [1.85, 1.89, 1.96, 2.4]}, "largest_move_of_a_host_atom_Å": 1.39, "the_cell's_moment_μB": 4, "moment_on_the_guest_μB": 3.77, "highest_filled_orbital": {"eV": 1.47}, "lowest_empty_orbital": {"eV": 2.79, "percent_on_the_guest": 42}}, "-2": {"is_settled": false, "nearest_atoms_Å": {"O": [1.95, 1.95, 1.97], "Te": [2.61]}, "largest_move_of_a_host_atom_Å": 1.49, "the_cell's_moment_μB": 5, "moment_on_the_guest_μB": 4.27, "highest_filled_orbital": {"eV": 2.33, "percent_on_the_guest": 42}, "lowest_empty_orbital": {"eV": 3.22, "percent_on_the_guest": 1}}}}, "HSE06": {"moments_and_shares": "Hirshfeld's and Voronoi's, in our DFT code", "by_charge": {"+4": {"is_settled": false, "nearest_atoms_Å": {"O": [1.75, 1.79, 1.86, 1.97, 2.01]}, "largest_move_of_a_host_atom_Å": 0.67, "the_cell's_moment_μB": 3, "moment_on_the_guest_μB": 2.88, "highest_filled_orbital": {"eV": -0.06, "percent_on_the_guest": 0}, "lowest_empty_orbital": {"eV": 2.45, "percent_on_the_guest": 46}}, "+3": {"is_settled": false, "nearest_atoms_Å": {"O": [1.84, 1.89, 1.96, 2.02, 2.22]}, "largest_move_of_a_host_atom_Å": 0.44, "the_cell's_moment_μB": 4, "moment_on_the_guest_μB": 3.66, "highest_filled_orbital": {"eV": -0.11, "percent_on_the_guest": 1}, "lowest_empty_orbital": {"eV": 2.85, "percent_on_the_guest": 52}}, "+2": {"is_settled": false, "nearest_atoms_Å": {"O": [2.03, 2.07, 2.12, 2.13, 2.41]}, "largest_move_of_a_host_atom_Å": 0.4, "the_cell's_moment_μB": 5, "moment_on_the_guest_μB": 4.47, "highest_filled_orbital": {"eV": 0.18, "percent_on_the_guest": 40}, "lowest_empty_orbital": {"eV": 4.27, "percent_on_the_guest": 5}}, "-1": {"is_settled": false, "nearest_atoms_Å": {"O": [1.84, 1.89, 1.97, 2.4]}, "largest_move_of_a_host_atom_Å": 1.43, "the_cell's_moment_μB": 4, "moment_on_the_guest_μB": 3.92, "highest_filled_orbital": {"eV": 1.58, "percent_on_the_guest": 6}, "lowest_empty_orbital": {"eV": 3.45, "percent_on_the_guest": 30}}, "-2": {"is_settled": false, "nearest_atoms_Å": {"O": [1.96, 1.96, 1.97], "Te": [2.62]}, "largest_move_of_a_host_atom_Å": 1.53, "the_cell's_moment_μB": 5, "moment_on_the_guest_μB": 4.43, "highest_filled_orbital": {"eV": 2.07, "percent_on_the_guest": 21}, "lowest_empty_orbital": {"eV": 4.03, "percent_on_the_guest": 1}}}}}, "structure": {"host": {"relaxed_in": "r²SCAN", "relaxed_by": "our DFT code", "cell": {"a": 4.844, "c": 7.703}, "sites": [["Te", "4a", 0.0299, 0.0299, 0], ["O", "8b", 0.1388, 0.2619, 0.1841]], "starting_structure": "a measured one from the Crystallography Open Database"}, "defect_in_r²SCAN": {"supercell_vectors_Å": [[-9.689, 0.0, 0.0], [0.0, -9.689, 0.0], [-4.844, -4.844, 7.703]], "the_16_nearest_atoms_from_the_guest_by_charge_Å": {"+4, not settled": [["O", 1.42, 0.77, -0.73], ["O", 0.78, -1.63, -0.06], ["O", 0.94, 0.14, 1.63], ["O", -1.1, 1.41, 0.89], ["O", -0.99, -0.65, -1.63], ["Te", 2.71, -0.17, 0.93], ["Te", -2.93, -0.21, 0.53], ["Te", 0.05, 2.59, -1.58], ["Te", 0.2, -2.76, -1.53], ["Te", -0.18, 2.22, 2.39], ["O", -3.3, 0.92, -0.92], ["O", 0.63, 3.54, -0.07], ["O", -1.71, -1.43, 2.89], ["Te", -0.19, -2.85, 2.4], ["O", -1.4, -3.33, 1.03], ["O", 1.22, -2.06, -2.95]], "+3, not settled": [["O", 0.95, -1.6, -0.12], ["O", 1.13, 0.24, 1.52], ["O", -1.06, 1.41, 0.93], ["O", -0.91, -0.69, -1.67], ["O", 1.85, 0.86, -0.91], ["Te", 2.78, 0.02, 0.54], ["Te", -2.85, -0.26, 0.52], ["Te", 0.25, 2.55, -1.59], ["Te", 0.35, -2.76, -1.52], ["Te", -0.05, 2.22, 2.36], ["O", -3.21, 0.9, -0.92], ["O", -1.56, -1.4, 2.86], ["O", 0.78, 3.5, -0.06], ["O", -1.22, -3.3, 1.0], ["Te", -0.04, -2.84, 2.39], ["Te", -2.11, -0.22, -3.14]], "+2, not settled": [["O", 1.01, -1.75, 0.15], ["O", -1.01, 1.32, 1.24], ["O", 1.89, 0.72, -0.66], ["O", -0.84, -1.0, -1.68], ["O", 1.36, 0.21, 1.96], ["Te", -2.68, -0.39, 0.74], ["Te", 0.32, 2.47, -1.4], ["Te", 2.79, -0.14, 0.78], ["Te", 0.5, -2.87, -1.29], ["O", -3.01, 0.78, -0.7], ["Te", 0.11, 2.02, 2.6], ["O", 0.89, 3.39, 0.12], ["Te", -2.04, -0.45, -3.05], ["O", -1.46, -1.51, 3.05], ["O", -0.45, 0.9, -3.57], ["O", -1.14, -3.43, 1.21]], "-1, not settled": [["O", -0.06, 0.51, 1.78], ["O", 0.01, 0.1, -1.89], ["O", 0.53, -1.87, 0.25], ["O", 2.03, 1.11, -0.64], ["Te", -2.53, -0.02, 0.15], ["Te", 1.05, 1.71, -2.23], ["O", -2.39, 1.38, -1.24], ["O", 0.13, 2.99, 0.51], ["Te", 1.04, 2.13, 1.98], ["O", 2.25, -1.16, 2.22], ["Te", 0.95, -2.87, 1.78], ["Te", 3.51, -0.34, -0.13], ["O", -2.24, -1.54, -2.59], ["O", -2.7, -1.15, 2.35], ["O", -0.24, -2.19, 3.09], ["Te", 1.21, -3.11, -1.97]], "-2, not settled": [["O", 0.14, 0.25, -1.93], ["O", -0.06, 0.68, 1.83], ["O", 0.57, -1.87, 0.25], ["Te", -2.61, 0.05, 0.17], ["O", 2.23, 1.37, -0.71], ["O", -2.37, 1.47, -1.22], ["Te", 1.12, 1.85, -2.25], ["Te", 1.07, 2.2, 1.98], ["O", 0.19, 3.12, 0.51], ["O", 2.24, -1.04, 2.25], ["Te", 1.0, -2.8, 1.8], ["Te", 3.5, -0.16, -0.19], ["O", -2.16, -1.4, -2.54], ["O", -0.24, -2.08, 3.04], ["O", -2.75, -1.03, 2.38], ["Te", 1.25, -3.0, -1.96]]}}}, "notes": {"on all the methods": ["Charges from +7 to −3 were calculated, in a supercell of 48 atoms whose images lie 9.7 Å apart. There, at one mean-value k-point, away from Γ, VASP relaxed 85 defect structures with PBEsol, and then, with r²SCAN, the best at each charge that the defect held. A relaxation stops, often at its first step in the second functional, once it is predicted to gain under 4 meV more in the first or 8 meV in the second (16 after its first step), and that gain is counted. One that runs out of steps may have up to 50 meV left. The size correction (after Kumagai and Oba) uses a static permittivity of 19 to 24 by axis.", "Only its likeliest places were calculated, so a lower one may have been missed.", "A guest that takes a host atom's site, and leaves that atom between the others, can count as this defect too, but the search often misses such forms. The values aren't compared with those of the two as separate defects, which may cost less.", "Every value leaves out spin–orbit coupling, which in r²SCAN narrows the host's gap by 0.09 eV (3%).", "The host was relaxed with its symmetry kept. On a coarser k-mesh that both codes took, VASP's gap with the supercell's PAW files differs from our DFT code's in HSE06 by +0.014 eV (+0.3%), and in DD-RSH-CAM by −0.061 eV (−1.2%). The conduction-band bottom is set by our DFT code's gap, so depths below it from VASP's cells would change by as much against VASP's own.", "DD-RSH-CAM's share of exact exchange comes from the electronic permittivity in r²SCAN, and wasn't made self-consistent. Fitted to the screening in the random-phase approximation on r²SCAN's bands, its inverse range is 1.34 Å⁻¹.", "The search can miss a lower structure. In the quickest 59 settled defects of a random sample, twelve further random starting structures at each charge that they held lowered the least energy at some Fermi level by over 0.1 eV in 8, in r²SCAN's first supercell, and by up to 1.3 eV (26% of that gap). This record's search had no such random structures.", "To scale any error here, 0.1 eV is 2.4% of this crystal's gap in HSE06. The tests and other runs of ours that the methods' notes cite mostly used earlier builds of the programs."], "on r²SCAN": ["The band edges are HSE06's, by our DFT code, 4.2 eV apart, with the top placed by VASP. Aligned by the mean electrostatic potential, HSE06's valence-band top lies 0.56 eV below r²SCAN's, and its conduction-band bottom 0.20 eV above r²SCAN's, whose gap is 3.41 eV with the supercell's settings. Unless it is said below, a deep level stays put while those edges move, so its depth changes by that edge's shift.", "The defect's levels aren't settled, since at a charge of +7, +6 and +5 a rearrangement reached the far half of the cell. Started from the same rearrangement, the perfect supercell gains nothing that matters in PBEsol, so the rearrangement is the defect's own, and reaches too far for this cell.", "The study goes on without counting those runs of the defect, so none of the numbers below is settled. That leaves no calculated state at a charge of +5, though one there may be stable. It may lie far lower, so any formation energy below may be far too high, and any charge beyond those that were calculated is a guess. As the Fermi level rises through the gap, the defect's charge goes from +4 to +3, then +2, then −1, then −2. (+4/+3) lies 0.77 eV above the valence-band top and 3.40 eV below the conduction-band bottom. (+3/+2) lies 1.42 eV above the valence-band top and 2.74 eV below the conduction-band bottom. (+2/−1) lies 2.81 eV above the valence-band top and 1.35 eV below the conduction-band bottom. It takes more than one electron at once (negative U), and there the charge +1 lies 0.41 eV higher and 0 lies 0.46 eV higher. (−1/−2) lies 3.27 eV above the valence-band top and 0.90 eV below the conduction-band bottom.", "At a charge of +3, with four unpaired electrons and 94% of the atoms' spin on one Mn, it has 5 O at 1.87 to 2.23 Å. At a charge of +2, with five unpaired electrons and 93% of the atoms' spin on one Mn, it has 5 O at 2.03 to 2.40 Å. At a charge of +4, with three unpaired electrons and 94% of the atoms' spin on one Mn, it has 5 O at 1.77 to 2.02 Å. At a charge of −1, with four unpaired electrons and 90% of the atoms' spin on one Mn, it has 3 O at 1.85 to 1.96 Å, and one Te atom has moved 1.4 Å away from it. At a charge of −2, with five unpaired electrons and 93% of the atoms' spin on one Mn, it has 3 O at 1.96 Å, and one Te atom has moved 1.5 Å away from it.", "Formation energy, not settled: 2.47 eV with the Fermi level in mid-gap (−3.89 eV at the valence-band top and 1.67 eV at the conduction-band bottom), under the conditions of growth that favour the defect most, with a chemical potential, counted from the element at 0 K, of −3.19 eV for Mn, in equilibrium with elemental Te and solid Mn(TeO₃)₂ (structure by analogy). Where the energy is below zero, the defect would form until it had moved the Fermi level.", "At a charge of −1 the defect can capture a hole from the valence-band top, which frees 2.35 eV. Its luminescence isn't settled, since its levels aren't, so these numbers are only for information. The atoms then move, by 6.2 amu^½ Å in mass-weighted distance, and give 0.57 eV to phonons, so the emission peaks at 1.79 eV. Of that relaxation, 0.23 eV is the correction for the cell's size, mostly for the ions' polarisation beyond it. The motion and its forces are only those within the cell. By the forces that set off that motion, the phonons' mean energy is 48 meV, and so the Huang–Rhys factor is 12. That makes the band 0.39 eV wide at half its height in the cold, and 0.45 eV at 300 K. The two states' parabolas cross 1.4 eV up, which is the classical barrier to capture without light. Any error in HSE06's gap passes into these energies. This capture is at the level (0/−1), 2.35 eV above the valence-band top and 1.82 eV below the conduction-band bottom. That isn't among the levels above, since the state at a charge of 0 misses being stable by 0.46 eV where it comes nearest. In that state, with three unpaired electrons and 79% of the atoms' spin on one Mn, it has 4 O at 1.89 to 2.15 Å, and one Te atom has moved 1.2 Å away from it.", "At a charge of +7, +6, +5, 0, −1, −2 and −3 at least one starting structure didn't settle, or moved atoms too far out for this cell, and is left out. Where Mn has a partly filled d or f shell, its levels are less sure, since r²SCAN misplaces such a shell.", "These further numbers aren't settled. States at a charge of +7, +6 and +5 aren't counted, since a rearrangement reached the far half of the cell. If they are counted, then by r²SCAN's own states, at +7, +6, +5, +4, +3, +2, +1, 0, −1, −2 and −3, (+7/+4) lies 0.76 eV above the valence-band top, the uncounted state at a charge of +6 misses being stable by 1.44 eV and the uncounted state at a charge of +5 misses being stable by 0.39 eV. A carrier in a wide orbital is counted from its band edge there, and moves with it from r²SCAN to HSE06. The energy of so spread a hole depends on the cell. At its one k-point, the perfect crystal's highest filled level lies 0.11 eV below the valence-band top.", "The chemical potentials rest on energies at 0 K in r²SCAN, by our DFT code, of the elements, the host and any competing phases, each relaxed within its symmetry and searched for lower magnetic states in small cells. Those phases were picked from lists of known and predicted crystals by earlier calculations and learned potentials' estimates, so one may have been missed. Unmeasured cells that seem to be only the host with a little of the guest weren't counted.", "The potentials depend on a compound of which our lists have no measured structure. If it isn't really so stable, the defect would usually cost less.", "Only the nearest neighbours are listed, so longer bonds may be left out."], "on HSE06": ["The defect's levels aren't settled, since at a charge of +7, +6 and +5 a rearrangement reached the far half of the cell. Started from the same rearrangement, the perfect supercell gains nothing that matters in PBEsol, so the rearrangement is the defect's own, and reaches too far for this cell. The study goes on without counting those runs of the defect, so none of the numbers below is settled. That leaves no calculated state at a charge of +5, though one there may be stable. It may lie far lower, so any formation energy below may be far too high, and any charge beyond those that were calculated is a guess.", "Our DFT code then relaxed the perfect cell and 16 of the defect's structures in HSE06, on the same lattice. The perfect cell's atoms moved by up to 0.02 Å, which gained 0.09 eV, and the defect's structures were given the same moves beforehand. The valence-band top and the gap of 4.20 eV are HSE06's by our DFT code for the crystal's own cell, whose atoms were relaxed likewise, but on a k-mesh and with its symmetry kept. That widened the gap by 0.03 eV.", "At each structure's end our DFT code searched for a lower electronic state, with the net spin free. The atoms were held in that search, so it can miss a state that is lower only once they have moved. For the states that count it found none more than 0.03 eV lower.", "At a charge of +6 the defect was also relaxed from the structure and spin that it has in DD-RSH-CAM, which gave the state that counts, whose gain on relaxing is from there. At a charge of +4 the defect was also relaxed from the structure and spin that it has in DD-RSH-CAM, which gave no clearly lower state that it holds tightly. At a charge of −1 the defect was also relaxed from the structure and spin that it has in DD-RSH-CAM, which gave no clearly lower state that it holds tightly.", "As the Fermi level rises through the gap, the defect's charge goes from +4 to +3, then +2, then −1, then −2. (+4/+3) lies 0.28 eV above the valence-band top and 3.92 eV below the conduction-band bottom. (+3/+2) lies 1.04 eV above the valence-band top and 3.16 eV below the conduction-band bottom. (+2/−1) lies 2.85 eV above the valence-band top and 1.35 eV below the conduction-band bottom. It takes more than one electron at once (negative U), and there the charge +1 lies 0.63 eV higher and 0 lies 0.62 eV higher. (−1/−2) lies 2.86 eV above the valence-band top and 1.34 eV below the conduction-band bottom.", "Counting from the valence-band top, the study from r²SCAN's energies, in HSE06's gap of 4.17 eV on r²SCAN's structure, has (+4/+3) at 0.77 eV; (+3/+2) at 1.42 eV; (+2/−1) at 2.81 eV; (−1/−2) at 3.27 eV.", "At a charge of +3, with four unpaired electrons and 91% of the atoms' spin on one Mn, it has 5 O at 1.84 to 2.22 Å. At a charge of +4, with three unpaired electrons and 92% of the atoms' spin on one Mn, it has 5 O at 1.75 to 2.01 Å. At a charge of +2, with five unpaired electrons and 89% of the atoms' spin on one Mn, it has 5 O at 2.03 to 2.41 Å. At a charge of −1, with four unpaired electrons and 86% of the atoms' spin on one Mn, it has 3 O at 1.84 to 1.97 Å, and one Te atom has moved 1.4 Å away from it. At a charge of −2, with five unpaired electrons and 89% of the atoms' spin on one Mn, it has 3 O at 1.96 Å, and one Te atom has moved 1.5 Å away from it.", "The defect's own relaxation in HSE06 gained 0.11 eV at +7, 0.14 eV at +6, 0.05 eV at +4, 0.03 eV at +3, 0.02 eV at +2, 0.07 eV at +1, 0.03 eV at 0, 0.04 eV at −1 and 0.07 eV at −2.", "At a charge of −2 the defect can capture a hole from the valence-band top, which frees 2.86 eV. Its luminescence isn't settled, since its levels aren't, so these numbers are only for information. The atoms then move, by 3.6 amu^½ Å in mass-weighted distance, and give 0.67 eV to phonons, so the emission peaks at 2.18 eV. Of that relaxation, 0.23 eV is the correction for the cell's size, mostly for the ions' polarisation beyond it. The motion and its forces are only those within the cell. By the forces that set off that motion, the phonons' mean energy is 54 meV, and so the Huang–Rhys factor is 12. That makes the band 0.45 eV wide at half its height in the cold, and 0.51 eV at 300 K. The two states' parabolas cross 1.8 eV up, which is the classical barrier to capture without light. Any error in HSE06's gap passes into these energies.", "At a charge of +7, +6, +5, 0, −1, −2 and −3 at least one starting structure didn't settle, or moved atoms too far out for this cell, and is left out. Where Mn has a partly filled d or f shell, its levels are less sure, since its starting structures and spins come from semilocal functionals, and a hybrid too can misplace such a shell. That near the valence-band top, and at so high a charge, (+4/+3) may not lie in the gap at all, given the error of the correction for the cell's size.", "These further numbers aren't settled. States at a charge of +7, +6 and +5 aren't counted, since a rearrangement reached the far half of the cell before the hybrid's own relaxation. A state at a charge of −3 isn't counted, since in the hybrid even the atoms far from the defect moved a long way. If they are counted, then by HSE06's own states, at +7, +6, +5, +4, +3, +2, +1, 0, −1, −2 and −3, (+7/+5) lies 0.25 eV above the valence-band top, (+5/+4) lies 0.27 eV above the valence-band top, the uncounted state at a charge of +6 misses being stable by 0.24 eV and the uncounted state at a charge of −3 misses being stable by 1.14 eV.", "Only the nearest neighbours are listed, so longer bonds may be left out."], "on DD-RSH-CAM": ["The defect's levels aren't settled, since at a charge of +7, +6 and +5 a rearrangement reached the far half of the cell. Started from the same rearrangement, the perfect supercell gains nothing that matters in PBEsol, so the rearrangement is the defect's own, and reaches too far for this cell. The study goes on without counting those runs of the defect, so none of the numbers below is settled. That leaves no calculated state at a charge of +5, though one there may be stable. It may lie far lower, so any formation energy below may be far too high, and any charge beyond those that were calculated is a guess.", "Our DFT code then relaxed the perfect cell and 14 of the defect's structures in DD-RSH-CAM, on the same lattice. The perfect cell's atoms moved by up to 0.05 Å, which gained 0.74 eV, and the defect's structures were given the same moves beforehand. The valence-band top and the gap of 4.97 eV are DD-RSH-CAM's by our DFT code for the crystal's own cell, whose atoms were relaxed likewise, but on a k-mesh and with its symmetry kept. That widened the gap by 0.08 eV. DD-RSH-CAM's share of exact exchange falls from 100% at short range to 20% at long range, which is the inverse of the crystal's electronic permittivity, and is half way between at 0.4 Å.", "At each structure's end our DFT code searched for a lower electronic state, with the net spin free. The atoms were held in that search, so it can miss a state that is lower only once they have moved. For the states that count it found none more than 0.03 eV lower.", "Its levels in DD-RSH-CAM aren't settled, since not every run finished soundly.", "Counting from the valence-band top, the study from r²SCAN's energies, in HSE06's gap of 4.2 eV, has (+4/+3) at 0.77 eV; (+3/+2) at 1.42 eV; (+2/−1) at 2.81 eV; (−1/−2) at 3.27 eV. That puts (+4/+3) 3.40 eV, (+3/+2) 2.74 eV, (+2/−1) 1.35 eV and (−1/−2) 0.90 eV below HSE06's conduction-band bottom.", "These further numbers aren't settled. States at a charge of +7, +6 and +5 aren't counted, since a rearrangement reached the far half of the cell before the hybrid's own relaxation. States at a charge of −2 and −3 aren't counted, since in the hybrid even the atoms far from the defect moved a long way. If they are counted, then by DD-RSH-CAM's own states, at +7, +6, +5, +4, +3, +2, +1, 0, −1, −2 and −3, (+6/+3) lies 0.34 eV above the valence-band top, (+3/+2) lies 0.84 eV above the valence-band top, (+2/−2) lies 1.65 eV below the conduction-band bottom, the uncounted state at a charge of +7 misses being stable by 2.18 eV, the uncounted state at a charge of +5 misses being stable by 0.07 eV and the uncounted state at a charge of −3 misses being stable by 1.16 eV."]}, "run_times": ["HSE06 single point, with a search for lower states, in our DFT code, 2 runs (48 to 49 atoms): 282 to 451 s each on 8 vCPUs (AMD EPYC, Intel Xeon).", "HSE06 relaxation, with a search for lower states, in our DFT code, 17 runs (48 to 49 atoms): 309 to 2,006 s each on 8 vCPUs (AMD EPYC, Intel Xeon).", "HSE06 band edges of the host in our DFT code (12 atoms): 13 s on 16 vCPUs (AMD EPYC).", "HSE06 relaxation of the host's own cell in our DFT code (12 atoms): 64 s on 8 vCPUs (Intel Xeon).", "HSE06 band edges of the host in our DFT code (12 atoms): 73 s on 8 vCPUs (Intel Xeon).", "DD-RSH-CAM single point, with a search for lower states, in our DFT code (48 atoms): 229 s on 8 vCPUs (AMD EPYC).", "DD-RSH-CAM relaxation, with a search for lower states, in our DFT code, 16 runs (48 to 49 atoms): 555 to 6,728 s each on 8 vCPUs (AMD EPYC, Intel Xeon).", "DD-RSH-CAM band edges of the host in our DFT code (12 atoms): 32 s on 16 vCPUs (AMD EPYC).", "DD-RSH-CAM relaxation of the host's own cell in our DFT code (12 atoms): 380 s on 8 vCPUs (Intel Xeon).", "DD-RSH-CAM band edges of the host in our DFT code (12 atoms): 66 s on 8 vCPUs (AMD EPYC)."]}